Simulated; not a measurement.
{"formula": "Hf4Ru5Al", "space_group": "P4/mmm", "property": "optical response and colour of a metal", "method": {"name": "r²SCAN", "program": "dft", "known_error": "In our tests on 21 metals, its reflectance near 633 nm missed the measured one by 4 percentage points in the median, but by 19 to 28 in copper, TiN and AuAl₂, and in an earlier test by 38 in VN."}, "notes": ["The spectrum is that of independent particles, without local fields or spin–orbit coupling. The free electrons' damping isn't calculated, but taken as 0.1 eV. The transitions between bands are smeared by 0.1 eV, and their lifetimes, which would smooth peaks and dips, are left out.", "A reflectance is a flat surface's at normal incidence, and the colour is that of its mirror reflection in daylight. They and ε are means over polarisations. The film is free-standing and has that mean ε, and the sunlight is AM1.5G. The sphere is far smaller than the wavelength, and a value for a range is a mean over photon energy. The dip is the lowest clear local minimum from 390 to 750 nm, and its place is only rough.", "The lowest plasmon is taken as the first energy at which ε₁ rises through zero with an ε₂ under 2, or under 5 if that zero is sharp. The strongest peak of energy loss can lie far higher. Over 8 eV ε₁ often grazes zero, so the plasmon can be many eV wide, and another zero could have counted. Its energy hasn't been tested against measurement."], "structure": {"cell": {"a": 3.201, "c": 15.795}, "sites": [["Hf", "2g", 0, 0, 0.1036], ["Hf", "2g", 0, 0, 0.3106], ["Ru", "1c", 0.5, 0.5, 0], ["Ru", "2h", 0.5, 0.5, 0.2039], ["Ru", "2h", 0.5, 0.5, 0.4083], ["Al", "1b", 0, 0, 0.5]], "relaxed_in": "r²SCAN", "starting_structure": "a calculated one from the Open Quantum Materials Database"}, "values": {"unscreened_plasma_energy_of_free_electrons_eV": 4.19, "least_unscreened_plasma_energy_over_polarisations_eV": 3.23, "polarisation_of_plasmon_and_onset": "across c", "lowest_plasmon_eV": 15.94, "interband_onset_eV": null, "reflectance_percent": {"450 nm": 46, "550 nm": 48, "633 nm": 51, "650 nm": 52}, "permittivity_at_633_nm": {"ε1": 7.7, "ε2": 21}, "dip_in_reflectance": {"wavelength_nm": 460, "reflectance_percent": 46}, "interband_ε2": {"0.5 eV": 21, "0.75 eV": 13, "1 eV": 11, "1.25 eV": 18, "1.5 eV": 22, "2 eV": 20, "3 eV": 19, "5 eV": 13}, "colour_CIELAB": {"L*": 75, "a*": 1, "b*": 1, "C*": 2}, "sunlight_absorbed_by_an_opaque_piece_percent": 49, "daylight_through_a_10_nm_film_percent": 23, "width_of_hyperbolic_range_eV": 0.0, "absorption_of_a_small_sphere_in_water_um2_per_um3": {"400 to 700 nm": 9.6, "700 to 1350 nm": 4.3}, "mean_interband_ε2_from_800_to_2500_nm": 16}, "ground_state": {"method": "r²SCAN", "program": "dft", "energy_above_hull_meV_per_atom": 10, "magnetic_order": "none"}, "notes_on_the_results": {"notes": ["The free electrons' plasma energy is 4.19 eV (4.6 across c and 3.2 along c). The plasmon is given for light polarised across c, where the crystal conducts best. That polarisation's ε₁ first rises through zero at 0.93 eV, but with an ε₂ of 9.4 that is too damped to count as a plasmon. The lowest zero that is sharp, or has little loss, is the plasmon at 15.94 eV.", "Up to 8 eV, the mean ε₂ of the transitions between bands has a local peak of 23 at 1.8 eV. For light polarised across c, the ε₂ of the transitions between bands is already over 1 at 0.3 eV, the lowest energy that is looked at, so no onset is given. A clear window, in which it stays under 1 just above the plasmon, is looked for only where the plasmon lies under 5 eV.", "Between 0.5 and 5 eV, a small sphere of it in water absorbs with its most prominent peak at 0.90 eV, where its cross-section for each volume is 7.8 μm² per μm³ and ε is −2.4 + 9.5i for the polarisation that absorbs most. By 5 eV that cross-section has risen further, to 41. The sphere's plasmon needs ε₁ near −3.5 and a small ε₂.", "From 0.62 eV to 0.93 eV, ε₁ is negative for one polarisation and positive for another, and that is the widest of several such stretches. But to count as hyperbolic it has to be larger in size than ε₂ in both, and no such range is 0.05 eV wide. Within that stretch it comes nearest at 0.87 eV, where ε is −5.0 + 9.7i across c and 8.5 + 20i along c."]}, "run_times": {"this_property": ["r²SCAN single point with independent-particle optics (10 atoms, 392 k-points, 189 bands, k·p interpolation between the k-points): 2.6 min on 4 vCPUs (AMD EPYC)."]}}